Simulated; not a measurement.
{"formula": "MgHfV2O6", "space_group": "P1", "property": "effective masses", "method": {"name": "r²SCAN+U without spin–orbit coupling or phonons, as the bare bands' conductivity masses, averaged over each edge's carriers at 300 K", "program": "The DFT code and BoltzTraP2 26.3.1"}, "notes": ["A carrier's mass is the harmonic mean over directions.", "The distance to the next band is the least at one k-point, among the states within 0.1 eV of the edge.", "The moments are held in their order, which a real crystal may have lost at 300 K. Another order, even of nearly the same energy, can halve or double a heavy mass.", "Values are capped at 50 mₑ. A heavier mass is only rough, and the interpolation's noise can make it far too light.", "These masses can depend strongly on the U, and with the same U two codes differed by a quarter in one of our tests. Real carriers in such a crystal may hop as small polarons, which are left out.", "The remaining notes are on the crystal's structure and ground state.", "In our tests on oxides, the gap in r²SCAN with a U missed measured ones by 0.5 eV on average, and was about as often too wide as too narrow.", "r²SCAN+U can choose the wrong magnetic order, or give one to a crystal that really has none.", "With a U, an order of the d orbitals can distort a crystal far more than it really does."], "caution": "Some of these results are doubtful; see the notes after them.", "values": {"electron_mass_mₑ": 21, "electron_masses_by_direction_mₑ": {"at 16° from b": 14, "at 6° from the normal to the ab plane": 18, "at 15° from [110]": "over 50"}, "electron_density_of_states_mass_mₑ": 16, "effective_density_of_conduction_states_at_300_K_per_cm3": 1.7e+21, "distance_to_the_next_conduction_band_of_its_spin_eV": 0.19, "hole_mass_mₑ": 16, "hole_masses_by_direction_mₑ": {"at 8° from [111]": 7.3, "at 12° from [1−11]": 22, "at 20° from [10−1]": "over 50"}, "hole_density_of_states_mass_mₑ": 20, "effective_density_of_valence_states_at_300_K_per_cm3": 2.2e+21, "distance_to_the_next_valence_band_of_its_spin_eV": 0.03}, "structure": {"cell": {"a": 5.138, "b": 5.165, "c": 5.505, "alpha": 91.07, "beta": 117.34, "gamma": 119.18}, "sites": [["Mg", "1a", 0, 0, 0], ["Hf", "1a", 0.0029, 0.501, 0.502], ["V", "1a", 0.584, 0.7991, 0.3756], ["V", "1a", 0.588, 0.2972, 0.8835], ["O", "1a", 0.0797, 0.4077, 0.1697], ["O", "1a", 0.1021, 0.1965, 0.6793], ["O", "1a", 0.4861, 0.9104, 0.6745], ["O", "1a", 0.4913, 0.0842, 0.185], ["O", "1a", 0.7654, 0.5913, 0.6681], ["O", "1a", 0.7646, 0.6843, 0.176]], "relaxed_in": "r²SCAN+U (U = 1 eV on V)", "starting_structure": "a calculated one from the Alexandria database"}, "ground_state": {"method": "r²SCAN+U", "program": "dft", "energy_above_hull_meV_per_atom": 71, "magnetic_order": "antiferromagnetic"}, "notes_on_the_results": {"notes": ["Electrons: 13.7 mₑ at 16° from b, 18.4 at 6° from the normal to the ab plane and 54 at 15° from [110], with a harmonic mean of 20.6. Their density-of-states mass, with all bands and valleys, is 16.5 mₑ. At the edge's own wavevector, the next band of its spin lies 0.28 eV higher. Among the states within 0.1 eV of the edge, that vertical distance falls to about 0.19 eV.", "Holes: 7.29 mₑ at 8° from [111], 22.5 at 12° from [1−11] and 170 at 20° from [10−1], with a harmonic mean of 16.0. Their density-of-states mass, with all bands and valleys, is 19.5 mₑ. At the edge's own wavevector, the next band of its spin lies 0.06 eV lower. Among the states within 0.1 eV of the edge, that vertical distance falls to about 0.03 eV.", "The gap of these bands, 1.44 eV, is well under HSE06's, 2.94, but HSE06 can overstate the gaps of such compounds, so either may be the nearer.", "The magnetic cell is twice as large as the crystal's primitive cell. That folds the bands, so the next band can be the same one, brought from another wavevector.", "The remaining notes are on the crystal's structure and ground state.", "The crystal's relaxation began in space group R3 with 10 atoms in the primitive cell, and didn't keep that symmetry.", "Against the structure on which the magnetic orders were first compared, the lowest one's relaxation strains the crystal by up to 1.3% and shifts atoms by up to 0.05 Å."], "on_the_method": {"known_error": "We have no test on magnets or on bands as narrow as its electrons' and holes', whose masses depend strongly on the functional and the U, and whose real carriers often hop as small polarons."}}, "run_times": {"this_property": ["r²SCAN+U single point with band energies, 5 runs (20 atoms, 256 k-points, spin-polarised): from 64 s (bands at 132 k-points) to 2.7 min (bands at 320 k-points) on 16 vCPUs (AMD EPYC), summing to 10 min.", "BoltzTraP2, band interpolation and Boltzmann transport (20 atoms, 12 bands, 400 irreducible k-points): 9 s on 4 vCPUs (AMD EPYC).", "Together these used 2.7 vCPU-hours."]}}